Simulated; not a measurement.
{"formula": "Ca3SiO5", "space_group": "R3m", "property": "Bader charges", "method": {"name": "r²SCAN, with Bader's analysis of the density", "program": "our DFT code", "known_error": "In our tests on over 100 crystals, our DFT code's and VASP's mean charges of an element differed by 0.01 e in the median, and by about 0.3 e at most, in perchlorates, where our DFT code's match a calculation with all the electrons."}, "notes": ["Sites are numbered by element in the order of the structure's list, and are given only where an element's atoms differ by 0.05 e or more.", "A Bader charge is not an oxidation state: in a salt it's usually smaller, and in an alloy it also counts how the atoms share the space.", "Our own script averages the atoms' charges, and gives any maximum of the density on a bond between two like atoms of a non-metal or metalloid to those atoms.", "The remaining notes are on the crystal's structure and ground state.", "The gap in r²SCAN is typically 20 to 30% too narrow, by our tests."], "structure": {"cell": {"a": 7.028, "c": 25.458}, "sites": [["Ca", "9b", 0.158, 0.842, 0], ["Ca", "9b", 0.1745, 0.8255, 0.5463], ["Ca", "9b", 0.1749, 0.8251, 0.7792], ["Si", "3a", 0, 0, 0.2274], ["Si", "3a", 0, 0, 0.4492], ["Si", "3a", 0, 0, 0.6608], ["O", "3a", 0, 0, 0.0657], ["O", "3a", 0, 0, 0.291], ["O", "3a", 0, 0, 0.3862], ["O", "3a", 0, 0, 0.5955], ["O", "3a", 0, 0, 0.8141], ["O", "3a", 0, 0, 0.9413], ["O", "9b", 0.1256, 0.8744, 0.6833], ["O", "9b", 0.2061, 0.7939, 0.8748], ["O", "9b", 0.2084, 0.7916, 0.1393]], "relaxed_in": "r²SCAN", "starting_structure": "a calculated one from the Materials Project"}, "values": {"mean_charges_e": {"Ca": 1.59, "Si": 3.3, "O": -1.61}, "charges_of_unlike_sites_e": {"O1": -1.49, "O2": -1.64, "O3": -1.65, "O4": -1.65, "O5": -1.52, "O6": -1.52, "O7": -1.64, "O8": -1.62, "O9": -1.64}, "mean_basin_volumes_Å3": {"Ca": 12.3, "Si": 2.8, "O": 16.2}}, "ground_state": {"method": "r²SCAN", "program": "our DFT code", "energy_above_hull_meV_per_atom": 60, "magnetic_order": "none"}, "notes_on_the_results": {"notes": ["The remaining notes are on the crystal's structure and ground state.", "Another structure of this formula, one from the Materials Project in space group P-1, lies 44 meV per atom below the crystal."]}, "run_times": {"this_property": ["Our DFT code, r²SCAN single point with Bader charges (27 atoms, 128 k-points): 11 s on 16 vCPUs (AMD EPYC)."]}}